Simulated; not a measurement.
{"formula": "HfS2", "space_group": "R-3m", "property": "point defect", "of": {"defect": "O on S's site", "site": ["S", "6c", 0, 0, 0.2106]}, "method": {"name": "DD-RSH-CAM supercell at one k-point, with the atoms held where r²SCAN+rVV10 left them after a search in PBEsol, and corrected for its size", "program": "VASP 6.6.1, with our DFT code for the band gap and the permittivities, and pydefect 0.10.1 for the correction", "known_error": "This sort of defect wasn't checked systematically, but donors' levels deeper than 0.1 eV were 0.4 eV from measured ones on average, and anion vacancies' 0.2 eV."}, "notes": ["Charges from +2 to −2 were calculated, in a supercell of 48 atoms whose images lie 9.6 Å apart. There, at one mean-value k-point, away from Γ, VASP relaxed 16 defect structures with PBEsol, and then, with r²SCAN+rVV10, the best at each charge that the defect held. A relaxation stops, often at its first step in the second functional, once it is predicted to gain under 4 meV more in the first or 8 meV in the second, and that gain is counted. One that runs out of steps may have up to 50 meV left. The size correction (after Kumagai and Oba) uses a static permittivity of 5 to 36 by axis. Of two sites it is on the one that is lowest at a charge of 0, by 0.03 eV in PBEsol. Its other charges were started only there, and on another site its levels may differ.", "An electron that might trap itself beside it wasn't sought. Only the nearest neighbours are listed, so longer bonds may be left out.", "The remaining notes are on the crystal's structure and ground state.", "The gap in r²SCAN+rVV10 is typically 20 to 30% too narrow, by our tests."], "values": {"host_band_gap_eV": 2.06, "stable_charges": [0], "transition_levels": []}, "structure": {"cell": {"a": 3.632, "c": 35.655}, "sites": [["Hf", "6c", 0, 0, 0.0824], ["S", "6c", 0, 0, 0.2106], ["S", "6c", 0, 0, 0.3755]], "relaxed_in": "r²SCAN+rVV10", "starting_structure": "a calculated one from the Alexandria database"}, "ground_state": {"method": "r²SCAN+rVV10", "program": "our DFT code", "energy_above_hull_meV_per_atom": 0, "magnetic_order": "none"}, "notes_on_the_results": {"notes": ["VASP then ran DD-RSH-CAM on one of the defect's structures and on the perfect cell, with the atoms held. Those are the states that were stable in r²SCAN or might become so, and the hybrid hasn't tested any other charge. The valence-band top is the perfect cell's highest level, moved by r²SCAN's step from its k-point to the true top, and the gap of 2.1 eV is DD-RSH-CAM's by our DFT code. These values leave out spin–orbit coupling, which hardly changes the ground state's gap. DD-RSH-CAM's share of exact exchange falls from 100% at short range to 14% at long range, which is the inverse of the crystal's electronic permittivity, and is half way between at 0.4 Å. Where a band edge is made of d levels whose shell isn't full, DD-RSH-CAM's gap can be far too wide: by 1 to 3 eV in the monoxides from MnO to NiO (Liu et al., 2020, J. Phys.: Condens. Matter 32, 015502). In our tests it is 0.7 eV too wide in TiO₂, whose shell is empty, and in LiCoO₂, whose cobalt has no moment, it is 6.5 eV where HSE06 gives 4.2.", "The defect is neutral at every Fermi level, with no level found in the gap. No positive state was found to be stable in the gap. No negative state was found to be stable in the gap.", "Counting from the valence-band top, the study from r²SCAN+rVV10's energies, in HSE06's gap of 1.8 eV, has no level in the gap.", "At a charge of 0, it has 3 Hf at 2.10 Å, where S had 3 Hf at 2.54 Å, and lies 0.7 Å off the site."]}, "run_times": {"this_property": ["Our DFT code, r²SCAN DFPT permittivity and Born charges with their ground state (6 atoms, 128 k-points, further k-points of its own for the field's response): 44 s on 4 vCPUs (AMD EPYC).", "Our DFT code, RPA@r²SCAN dielectric matrix at one q-point with its ground state (6 atoms, 16 k-points, 1,219 empty bands, 150 eV screening cutoff): 18 s on 16 vCPUs (AMD EPYC).", "Our DFT code, DD-RSH-CAM single point (6 atoms, 128 k-points): 29 s on 16 vCPUs (AMD EPYC).", "Our DFT code, DD-RSH-CAM's screened stand-in single point with band energies, 2 runs (6 atoms, 128 k-points): 39 s (bands at 1 k-point) and 54 s (bands at 2 k-points) on 16 vCPUs (AMD EPYC).", "Our DFT code, r²SCAN single point, 2 runs (6 atoms): 6 s (100 k-points) and 9 s (338 k-points) on 4 vCPUs (AMD EPYC).", "Our DFT code, r²SCAN single point with band energies, 4 runs (6 atoms): from 6 s (100 k-points, bands at 39 k-points) to 9 s (100 k-points, bands at 61 k-points) on 4 vCPUs (AMD EPYC), summing to 29 s.", "Our DFT code, HSE06 single point with band energies, 2 runs (6 atoms, 128 k-points): 23 s (bands at 1 k-point) and 40 s (bands at 2 k-points) on 16 vCPUs (AMD EPYC).", "Our DFT code, r²SCAN DFPT Γ-point phonons, permittivity and Born charges with their ground state (6 atoms, 128 k-points, further k-points of its own for the field's response): 25 s on 16 vCPUs (AMD EPYC).", "pydefect, finite-size charge corrections, 20 runs: 2 to 4 s each on 4 vCPUs (AMD EPYC), summing to 65 s.", "Its runs, timed or not, include those on the perfect crystal, and the semilocal search for the defect's structures."]}}